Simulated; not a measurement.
{"formula": "NH4La(SO4)2", "space_group": "P2_1/m", "property": "large polarons", "method": {"name": "r²SCAN, by Fröhlich's model and Feynman's solution of it, from the band masses, the Born charges and the vibrations at Γ", "program": "dft", "known_error": "In our tests on six simple semiconductors and halides, the electrons' coupling lay within 20% of the value that follows from measurements in five (listed by Devreese, arXiv:cond-mat/0004497) and was half of it in CuCl (whose measured phonon we took from memory), and holes, edges of d or f bands and compounds of Pb, Bi or Po weren't tested."}, "notes": ["Masses are in electron masses, at the polar phonons' energy from each band edge, and α is the Fröhlich coupling. The model leaves out short-range forces, which can trap a carrier whatever its α.", "Here k is in the reciprocal vectors of the cell that is given.", "The remaining notes are on the crystal's structure and ground state.", "The gap in r²SCAN is typically 20 to 30% too narrow, by our tests."], "caution": "Some of these results are doubtful; see the notes after them.", "structure": {"cell": {"a": 7.118, "b": 5.442, "c": 9.283, "beta": 98.46}, "sites": [["N", "2e", 0.1899, 0.25, 0.2043], ["H", "2e", 0.182, 0.25, 0.3134], ["H", "2e", 0.3306, 0.25, 0.1886], ["H", "4f", 0.1221, 0.0982, 0.1571], ["La", "2e", 0.2992, 0.25, 0.726], ["S", "2e", 0.6943, 0.25, 0.0702], ["S", "2e", 0.7768, 0.25, 0.5675], ["O", "2e", 0.566, 0.25, 0.9316], ["O", "2e", 0.5866, 0.25, 0.1972], ["O", "2e", 0.5962, 0.25, 0.6276], ["O", "2e", 0.9364, 0.25, 0.6894], ["O", "4f", 0.1852, 0.5268, 0.9178], ["O", "4f", 0.2127, 0.5267, 0.521]], "relaxed_in": "r²SCAN", "starting_structure": "a calculated one from the Materials Project"}, "values": {"electron_frohlich_coupling": null, "electron_polaron_binding_meV": null, "electron_polaron_mass_m_e": null, "hole_frohlich_coupling": null, "hole_polaron_binding_meV": null, "hole_polaron_mass_m_e": null, "mean_longitudinal_polar_phonon_meV": null}, "ground_state": {"method": "r²SCAN", "program": "dft", "energy_above_hull_meV_per_atom": 0, "magnetic_order": "none"}, "notes_on_the_results": {"notes": ["A vibration at Γ is imaginary, at 104i cm⁻¹, so the crystal would distort. That vibration's kinetic energy is 56% H and 42% O.", "ε∞ is 2.70. What follows is for the undistorted crystal, and leaves out any vibration that stays imaginary with the long wave's own field. By the others, 1/ε∞ − 1/ε₀, as a mean over directions, is 0.291. The longitudinal polar modes that screen most lie between 10 and 153 meV. One mean stands for them only roughly. Of all this, only ε∞ counts as a value.", "Electrons, at the zone-boundary point k = (0.5, 0, −0.5): their bands are flat in some direction, so they have no mass, and the model doesn't apply.", "Holes, at the zone-boundary point k = (0.5, 0, 0): the conductivity mass is 4.6, and α uses ⟨√m⟩² = 5.6. Summed over the polar modes, α is 13.69, and with a mean phonon of 42 meV the length √(ħ/2mω) is 4.0 Å. The polaron is bound by 961 meV, and its mass is 4100. With the band's anisotropy, the coupling is taken to add to the polaron's mass as α = 15.37 would in a round band. By direction and band, the masses run from about 2.8 to 17 or more, so one mass stands for them only roughly. The polaron's binding and mass are unsure, since so strongly coupled a carrier may well trap itself and hop, which a large polaron's model doesn't describe. None of these numbers for the holes counts as a value, since the crystal would distort, and since in r²SCAN another valley at a point near k = (0, 0.17, 0.5), or a flat stretch of the band, lies within 0.05 eV of their edge, and the model leaves that out."]}, "run_times": {"this_property": ["r²SCAN DFPT Γ-point phonons, permittivity and Born charges with their ground state (32 atoms, 36 k-points, further k-points of its own for the field's response): 71 s on 16 vCPUs (AMD EPYC).", "r²SCAN single point with band energies, 5 runs (32 atoms, 36 k-points): from 7 s (bands at 15 k-points) to 12 s (bands at 105 k-points) on 16 vCPUs (AMD EPYC), summing to 45 s.", "Together these used 31 vCPU-minutes."]}}